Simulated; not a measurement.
{"formula": "NbCrB2", "space_group": "Amm2", "property": "relaxed structure and formation energy", "method": {"name": "r²SCAN", "program": "dft", "known_error": "On magnetic metals in our tests, it missed measured formation enthalpies by 0.08 eV per atom and volumes by 2% on average. Its competing phases and elements may have used any of our builds. Put on one zero, their energies agreed within 0.13 meV per atom in nine of ten, but about one magnetic run in fifty ended in another state."}, "notes": ["A learned potential took the relaxation's first steps, and DFT finished it. No distortion of lower symmetry was looked for, except any that an order of spins or orbitals brings, so the crystal may be unstable against one.", "The hull is built from a list of measured and predicted phases of these elements, in the same method. Most of those were relaxed by a learned potential and then loosely by DFT, which in a few left the potential's cell as it was.", "In our tests the cohesive energies of 22 transition metals missed by 0.4 eV per atom on average, and a compound carries its elements' errors in proportion.", "The states at the Fermi level are averaged over about 0.1 eV.", "A label such as B1 counts that element's sites, in the structure's order.", "The formation energy is relative to bcc Nb, antiferromagnetic bcc Cr and α-rhombohedral B.", "Our list of phases has no other structure of this formula, so none was compared.", "r²SCAN puts the magnetic metals Cr, Fe and Co too low in energy beside many of their compounds, so one that has been made can seem unstable, most of all where that element is among its competing phases. In our tests, the formation energies of CoSb, Co₂P, Zr₂Co, HfCo₂, FeGe, FeSi and Cr₃Si lay about 0.1 to 0.2 eV per atom above measured ones, but those of Pt's alloys with Cr or Fe (CrPt₃, FePt, FePt₃ and Fe₃Pt) lay about as far below."], "caution": "Some of these results are doubtful; see the notes after them.", "values": {"formation_energy_eV_per_atom": -0.541, "energy_above_hull_meV_per_atom": 97, "cohesive_energy_eV_per_atom": 6.12, "band_gap_eV": 0.0, "states_at_fermi_level_per_eV_per_atom": 0.51, "unenhanced_sommerfeld_coefficient_mJ_per_K2_per_mol_of_atoms": 1.19, "density_g_per_cm3": 6.99, "volume_Å3_per_atom": 9.89, "magnetic_order": "antiferromagnetic", "kind_of_order_is_decided_in_this_method": false, "net_moment_μB_per_formula_unit": 0.0, "dimensions_of_bonding": 3, "is_polar": true, "nearest_neighbours_Å": {"B–B": 1.8, "Cr–B": 2.24, "Nb–B": 2.33}, "neighbours": {"Nb": "7 B (4 at 2.33, 2 at 2.37 and 1 at 2.39 Å), 6 Cr (4 at 2.79 and 2 at 2.86 Å) and 4 Nb (2 at 3.03 and 2 at 3.13 Å)", "Cr": "7 B (2 at 2.24, 4 at 2.27 and 1 at 2.57 Å), 6 Nb (4 at 2.79 and 2 at 2.86 Å) and 2 Cr at 3.03 Å", "B1": "2 B at 1.80 Å (115° apart), 4 Cr at 2.27 Å and 3 Nb (2 at 2.37 and 1 at 2.39 Å)", "B2": "2 B at 1.80 Å (115° apart), 3 Cr (2 at 2.24 and 1 at 2.57 Å) and 4 Nb at 2.33 Å"}, "lowest_mixture_of_other_formulas": [{"formula": "Nb2Cr3B4", "space_group": "P2_1/c", "share_of_atoms": 0.45, "formation_energy_eV_per_atom": -0.579, "structure_is_by_analogy": true}, {"formula": "Nb3B4", "space_group": "Immm", "share_of_atoms": 0.35, "formation_energy_eV_per_atom": -0.837, "structure_is_from": "the Materials Project"}, {"formula": "CrB", "space_group": "I4_1/amd", "share_of_atoms": 0.2, "formation_energy_eV_per_atom": -0.424, "structure_is_from": "the Materials Project"}], "energy_above_that_mixture_meV_per_atom": 97}, "structure": {"cell": {"a": 3.032, "b": 3.127, "c": 8.344}, "sites": [["Nb", "2a", 0, 0, 0], ["Cr", "2b", 0.5, 0, 0.2909], ["B", "2a", 0, 0, 0.7141], ["B", "2b", 0.5, 0, 0.5988]], "relaxed_in": "r²SCAN", "before_relaxation": {"source": "a guess, made by putting other elements into another crystal's structure, and relaxing or resizing it with learned potentials", "space_group": "Amm2", "cell": {"a": 3.041, "b": 3.14, "c": 8.389}, "sites": [["Nb", "2a", 0, 0, 0], ["Cr", "2b", 0.5, 0, 0.2905], ["B", "2a", 0, 0, 0.7142], ["B", "2b", 0.5, 0, 0.599]]}}, "notes_on_the_results": {"notes": ["The relaxed crystal is itself among the listed phases, one built by analogy with a form of NbWB₂.", "The magnetic order is undecided, since the lowest states are too close to rank with confidence. DFT often gives a metal weak moments that the real one lacks, so this one's may not be real."]}, "run_times": {"relaxation_and_ground_state": ["The learned potential PET-OMat, first guess at the structure, which DFT may not use (4 atoms): 8 s on 4 vCPUs (AMD EPYC).", "r²SCAN single point, 16 runs: from 10 s (4 atoms, 864 k-points, light settings) to 35 s (8 atoms, 480 k-points, spin-polarised, light settings) on 4 vCPUs (Intel Xeon), summing to 5.2 min.", "r²SCAN single point, 5 runs (spin-polarised): from 11 s (8 atoms, 486 k-points, light settings) to 59 s (8 atoms, 2,688 k-points) on 16 vCPUs (Intel Xeon), summing to 2.8 min.", "r²SCAN relaxation (4 atoms, 864 k-points, 6 steps): 18 s on 4 vCPUs (Intel Xeon).", "r²SCAN relaxation, 7 runs: from 19 s (4 atoms, 864 k-points, spin-polarised, 8 steps) to 85 s (4 atoms, 5,400 k-points, spin-polarised, 9 steps) on 16 vCPUs (Intel Xeon), summing to 4.5 min.", "r²SCAN single point with band energies (8 atoms, 2,688 k-points, bands at 733 k-points, spin-polarised): 64 s on 16 vCPUs (Intel Xeon).", "Together these used 2.6 vCPU-hours."]}}